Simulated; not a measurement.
{"subject": "Diffusion of one Zn adatom on Ir(110)", "series": ["Adatoms on Ir(110), in which the adatom changes", "Zn adatoms on metals' fcc (110) faces, in which the substrate's metal changes"], "substrate": "The cell has Ir₈₄ and one adatom, in 10.83 × 11.49 Å at 90°, and is 23.6 Å high. It was cut from the fcc crystal (a = 3.830 Å in PBEsol), with close-packed rows along x, and its lowest 36 atoms are held. The clean slab was relaxed in each semilocal method, also from one random shake, which found nothing lower by over 0.02 eV. No other reconstruction was tried, whatever the real face does.", "method": {"PBEsol": "Plane-wave PAW in the DFT code, with a cutoff of 420 eV (the middle of a smooth one), 3 × 3 k-points centred on Γ, Gaussian smearing of 0.15 eV extrapolated to zero, and a dipole correction. Sites and saddles were run without spin, unless a test of each found a lower magnetic state. Each site and saddle is converged to 0.03 eV/Å on DFT's own forces, and each saddle's DFT curvature along its path is negative or nearly zero, unless a doubt says otherwise. Forces had an SCF tolerance of 1e-6 eV an atom, which is looser than the default. Each energy had the default, and the program's search for lower electronic states. In a magnetic slab that search keeps the order of the slab's moments.", "r²SCAN+rVV10": "Converged in the same way at its own lattice constant (+0.1%), with a cutoff of 570 eV. Its points began at PBEsol's, and it had no search of its own for other sites or paths.", "RPBE": "Converged in the same way at its own lattice constant (+1.5%), with a cutoff of 420 eV. Its points began at PBEsol's, and it had no search of its own for other sites or paths.", "search": "The learned potential PET-MAD-S v1.6.0, corrected to this case's 21 PBEsol points, proposed the structures. From 9 unlike places it found 1 site and traced 2 paths between sites, and 2 exchanges with one surface atom, of which DFT followed the lowest if it came within about 0.6 eV of the hops. Every energy here is DFT's, but which sites a saddle joins, and the stability of each point in other directions, rest on that corrected potential.", "left_out": "The energies have no zero-point or thermal part, and no spin–orbit coupling. The cell is neutral, and the surface has no defects but those named."}, "known_errors": ["Against 87 measured barriers on flat faces, mostly of metals, r²SCAN+rVV10's median error is 26% (0.08 eV), more often too high than too low, which misses our mark of 20%. Between cases that share an adatom or a substrate and differ by over 0.1 eV, it has the right order in 169 of 186 pairs, with a mean error of 47% of the mean difference. The measurements have errors too, and those of different laboratories sometimes differ severalfold. On the 67 that all three have, the median errors are 25% in r²SCAN+rVV10, 26% in PBEsol and 19% in RPBE.", "Against 26 measured adsorption energies of metal atoms, nearly all on metals, r²SCAN+rVV10's median error is 26% (0.53 eV; always guessing the measured median gives 15%), and it binds too strongly in 21. That misses our mark of 10%.", "A harder search from other starts, begun on another potential, was made for 24 random cases of this sort. It changed none of 31 barriers by over 0.03 eV, and 2 more had a value in only one of the searches. Rearranged structures are only met by chance, and it met one over 0.1 eV below the usual search's lowest in 1 of those cases. In one its lowest site was 1.6 eV (20%) higher.", "In 15 random cases on flat metals, two more layers with a finer k-mesh and more vacuum changed barriers by a mean of 0.01 eV (2% of their mean size) and at most 0.03 eV, and adsorption energies by a mean of 0.04 eV (1% or less of their mean size) and at most 0.14 eV. In 1 case the larger cell gave no barrier. In one more the two cells' lowest sites were unlike structures, 2.8 eV apart.", "In 11 random cases on flat metals, a wider cell changed barriers by a mean of 0.01 eV (3% of their mean size) and at most 0.07 eV, and adsorption energies by a mean of 0.04 eV (1% of their mean size) and at most 0.11 eV. In one more the two cells' lowest sites were unlike structures, 1.1 eV apart."], "meanings": "An adsorption energy is from the clean slab and the free atom, and is negative where the atom binds. A barrier for hopping is the highest saddle on the lowest route that was found from the adatom's lowest site to a copy of it, less that site's energy. A structure counts as rearranged, and not as a site, if an atom of the slab has left its place, or if the adatom lies over 2 Å below where it would touch the slab from above (by covalent radii). In an exchange the adatom takes a surface atom's place, and that atom becomes the adatom. Its barrier also counts from the lowest site.", "doubts": ["Some of these results are doubtful; see the notes after them."], "energies_eV": {"barrier for hopping, in the easiest direction": {"PBEsol": 0.361, "r²SCAN+rVV10": 0.352, "RPBE": 0.27}, "barrier for hopping, in any other direction": {"PBEsol": 1.051, "r²SCAN+rVV10": 1.074, "RPBE": 0.772}, "barrier for exchange with a surface atom": {"PBEsol": 1.321, "r²SCAN+rVV10": 1.201, "RPBE": 1.118}, "adsorption energy": {"PBEsol": -2.78, "r²SCAN+rVV10": -2.896, "RPBE": -1.845}}, "agreement_between_methods": ["The barrier for hopping spans 0.091 eV among these 3 methods, or 28% of their mean size.", "The adsorption energy spans 1.051 eV among these 3 methods, or 42% of their mean size.", "Of the easiest hop and exchange, the easiest hop is lower in PBEsol, r²SCAN+rVV10 and RPBE.", "They agree on the sign of each energy that more than one of them gives."], "rates_per_second": {"about": "At 25, 100, 250 and 400 °C, for crossing one copy of that saddle from the site that its barrier counts from, by transition-state theory with no tunnelling or recrossing. Every method takes PBEsol's prefactors, which treat the adatom alone, on a held slab, as a quantum harmonic oscillator. The prefactors haven't been checked against measurements, and an error of 0.1 eV in a barrier changes a rate 49-fold at 25 °C and 5.6-fold at 400 °C.", "hopping, in the easiest direction": {"prefactor": "2.2e12, 2.2e12, 2.2e12, 2.2e12 (from vibrations of 2.6, 4.5 and 5.6 THz at the site, and 4.9 and 6.1 THz across the saddle)", "PBEsol": "1.7e6, 2.9e7, 7.2e8, 4.3e9", "r²SCAN+rVV10": "2.4e6, 3.8e7, 8.8e8, 5.0e9", "RPBE": "5.9e7, 4.9e8, 5.4e9, 2.1e10", "fastest_over_slowest": "35, 17, 7.5, 4.8"}, "hopping, in any other direction": {"prefactor": "3.9e12, 3.9e12, 3.9e12, 3.9e12 (from vibrations of 2.6, 4.5 and 5.6 THz at the site, and 3.2 and 5.4 THz across the saddle)", "PBEsol": "6.7e-6, 2.5e-2, 2.9e2, 5.2e4", "r²SCAN+rVV10": "2.7e-6, 1.2e-2, 1.7e2, 3.5e4", "RPBE": "3.5e-1, 1.5e2, 1.4e5, 6.4e6", "fastest_over_slowest": "1.3e5, 1.2e4, 8.1e2, 1.8e2"}, "exchange with a surface atom": {"prefactor": "2.2e12, 2.2e12, 2.2e12, 2.2e12 (assumed to be that for hopping in the easiest direction, so these rates may be tenfold off or more)", "PBEsol": "1.0e-10, 3.1e-6, 4.1e-1, 2.8e2", "r²SCAN+rVV10": "1.1e-8, 1.3e-4, 5.8e0, 2.2e3", "RPBE": "2.7e-7, 1.7e-3, 3.7e1, 9.2e3", "fastest_over_slowest": "2.7e3, 5.5e2, 90, 33"}}, "routes_in_PBEsol": {"barrier for hopping, in the easiest direction": "The route runs along the close-packed rows. On the corrected potential the route has 1 move, of 2.7 Å, and advances by (-2.7, 0.0) Å.", "barrier for hopping, in any other direction": "The route runs across the close-packed rows. On the corrected potential the route has 1 move, of 3.8 Å, and advances by (0.0, 3.8) Å.", "barrier for exchange with a surface atom": "On the corrected potential the Ir atom that is pushed out ends 4.8 Å from where the adatom was, across the close-packed rows."}, "sites_and_saddles_in_PBEsol": {"lowest site": {"place": "a hollow of the trough", "nearest_neighbours_A": "1 Ir at 2.55, 3 Ir at 2.64, 1 Ir at 2.65", "height_over_the_clean_slab's_outermost_atom_A": 1.25, "most_displaced_atom_of_the_slab": "Ir, by 0.12 Å", "adatom's_Bader_charge_e": 0.39, "adatom's_Hirshfeld_moment_muB": 0.0, "change_in_the_work_function_eV": -0.1, "atoms_around_the_adatom_A": "Zn 0.00 0.00 0.00; Ir 0.00 0.00 -2.55; Ir 1.36 1.91 -1.22; Ir 1.36 -1.91 -1.22; Ir -1.36 1.91 -1.22; Ir -1.36 -1.91 -1.22; Ir 2.72 0.00 -2.44; Ir -2.73 0.00 -2.44"}, "saddle of the hop in the easiest direction": {"energy_over_the_lowest_site_eV": 0.361, "place": "a long bridge, in the trough", "nearest_neighbours_A": "2 Ir at 2.43, 2 Ir at 2.90", "height_over_the_clean_slab's_outermost_atom_A": 1.39, "most_displaced_atom_of_the_slab": "Ir, by 0.10 Å", "adatom's_Bader_charge_e": 0.42, "adatom's_Hirshfeld_moment_muB": 0.0, "change_in_the_work_function_eV": -0.16, "adatom's_rough_share_of_the_motion_along_the_path": 0.99, "atoms_around_the_adatom_A": "Zn 0.00 0.00 0.00; Ir 0.00 -2.01 -1.37; Ir 0.00 2.01 -1.37; Ir -1.36 0.00 -2.56; Ir 1.36 0.00 -2.56; Ir -2.71 1.93 -1.38; Ir -2.71 -1.93 -1.38; Ir 2.71 1.93 -1.38; Ir 2.71 -1.93 -1.38"}, "saddle of the hop in another direction": {"energy_over_the_lowest_site_eV": 1.051, "place": "a short bridge, on a row", "nearest_neighbours_A": "2 Ir at 2.48", "height_over_the_clean_slab's_outermost_atom_A": 2.09, "most_displaced_atom_of_the_slab": "Ir, by 0.07 Å", "adatom's_Bader_charge_e": 0.32, "adatom's_Hirshfeld_moment_muB": 0.0, "change_in_the_work_function_eV": -0.31, "adatom's_rough_share_of_the_motion_along_the_path": 1.0, "atoms_around_the_adatom_A": "Zn 0.00 0.00 0.00; Ir -1.40 0.00 -2.05; Ir 1.40 0.00 -2.05; Ir 0.00 -1.90 -3.27; Ir 0.00 1.91 -3.27; Ir -1.35 -3.83 -2.09; Ir 1.35 -3.83 -2.09; Ir -1.35 3.83 -2.09; Ir 1.35 3.83 -2.09; Ir -4.07 0.00 -2.09; Ir 4.07 0.00 -2.09"}, "saddle of the exchange": {"energy_over_the_lowest_site_eV": 1.321, "nearest_neighbours_A": "1 Ir at 2.47, 1 Ir at 2.54, 1 Ir at 2.62, 1 Ir at 2.73, 1 Ir at 2.94", "height_over_the_clean_slab's_outermost_atom_A": 0.81, "most_displaced_atom_of_the_slab": "Ir, by 1.51 Å, with its neighbours 1 Ir at 2.46, 1 Zn at 2.47, 1 Ir at 2.65, 1 Ir at 2.66, 1 Ir at 2.68 Å", "adatom's_Bader_charge_e": 0.43, "adatom's_Hirshfeld_moment_muB": 0.0, "change_in_the_work_function_eV": -0.04, "adatom's_rough_share_of_the_motion_along_the_path": 0.28, "atoms_around_the_adatom_A": "Zn 0.00 0.00 0.00; Ir 0.45 -2.43 -0.02; Ir -1.27 0.74 -2.07; Ir 1.49 0.72 -2.03; Ir 0.11 2.61 -0.80; Ir -2.58 -1.17 -0.78; Ir 2.72 -1.26 -0.76; Ir 0.12 -1.17 -3.41; Ir -2.60 2.64 -0.80; Ir -1.21 -3.06 -1.99; Ir 2.82 2.64 -0.80; Ir 1.51 -3.12 -2.13"}, "end of the exchange": {"nearest_neighbours_A": "1 Ir at 2.68, 1 Ir at 2.70, 2 Ir at 2.71, 1 Ir at 2.74, 1 Ir at 2.79, 1 Ir at 2.80, 1 Ir at 2.82", "height_over_the_clean_slab's_outermost_atom_A": 0.2, "most_displaced_atom_of_the_slab": "Ir, by 2.75 Å, with its neighbours 1 Ir at 2.50, 1 Ir at 2.52, 1 Ir at 2.53, 1 Zn at 2.70, 1 Ir at 2.71 Å", "place": "in the place of the atom that it pushed out", "adatom's_Bader_charge_e": 0.51, "adatom's_Hirshfeld_moment_muB": 0.0, "change_in_the_work_function_eV": -0.1, "atoms_around_the_adatom_A": "Zn 0.00 0.00 0.00; Ir -1.28 1.91 -1.39; Ir 1.62 -1.89 1.05; Ir -2.70 0.01 -0.20; Ir -1.31 -1.90 -1.42; Ir 1.43 1.89 -1.37; Ir 1.42 -1.90 -1.47; Ir 0.08 0.00 -2.80; Ir 2.82 -0.05 -0.14; Ir 0.07 -3.76 -0.16; Ir 0.08 3.82 -0.21; Ir -2.63 0.01 -2.81; Ir 2.78 0.01 -2.81"}}, "clean_surface": {"work_function_eV": {"PBEsol": 5.07, "r²SCAN+rVV10": 5.05, "RPBE": 4.83}, "top_layer's_d_band_centre_from_the_Fermi_level_eV": {"PBEsol": {"Ir": -2.09}}, "largest_Hirshfeld_moment_of_an_atom_muB": {"PBEsol": 0.0, "r²SCAN+rVV10": 0.41, "RPBE": 0.0}}, "free_atom": {"moment_muB": {"PBEsol": 0.0, "r²SCAN+rVV10": 0.0, "RPBE": 0.0}}, "notes_on_the_results": {"doubts": ["For the lowest site, saddle of the hop in the easiest direction, saddle of the hop in another direction, saddle of the exchange and clean slab, the program warned in r²SCAN+rVV10 that it couldn't confirm the electronic state as the lowest.", "The clean slab is magnetic in r²SCAN+rVV10 (up to 0.41 μB on an atom), but not in PBEsol and RPBE. That magnetism may be an error of the functional, which its values then carry."]}, "run_times": ["r²SCAN+rVV10 relaxation of a bulk metal in the DFT code (1 atoms): 12 s on 8 vCPUs (AMD EPYC).", "r²SCAN+rVV10 relaxation of a clean slab (84 atoms): 2,723 s on 16 vCPUs (AMD EPYC).", "PBEsol relaxation of a bulk metal in the DFT code (1 atoms): 8 s on 8 vCPUs (AMD EPYC).", "PBEsol relaxation of a clean slab, 2 runs (84 atoms): 101 to 340 s each on 16 vCPUs (AMD EPYC).", "search for sites and paths on the learned potential PET-MAD-S v1.6.0 (85 atoms): 103 s on 8 vCPUs (Intel Xeon).", "PBEsol single points that steer the search in the DFT code, 3 runs (85 atoms): 11 to 22 s each on one H100.", "search for sites and paths on the learned potential PET-MAD-S v1.6.0, corrected to the DFT points so far, 2 runs (85 atoms): 321 to 473 s each on 8 vCPUs (AMD EPYC, Intel Xeon).", "PBEsol points that settle a minimum, and its search for lower states, in the DFT code, 2 runs (85 atoms): 41 to 55 s each on one H100.", "PBEsol points that settle a saddle, and its search for lower states, in the DFT code, 3 runs (85 atoms): 37 to 48 s each on one H100.", "PBEsol single point of a clean slab, with the search for lower states, in the DFT code (84 atoms): 331 s on 16 vCPUs (AMD EPYC).", "PBEsol states of a free atom in the DFT code (1 atoms): 11 s on 8 vCPUs (AMD EPYC).", "PBEsol single points for the adatom's vibrations in the DFT code, 3 runs (85 atoms): 21 to 54 s each on one H100.", "r²SCAN+rVV10 single point of a clean slab, with the search for lower states, in the DFT code (84 atoms): 2,561 s on 16 vCPUs (AMD EPYC).", "r²SCAN+rVV10 states of a free atom in the DFT code (1 atoms): 24 s on 8 vCPUs (AMD EPYC).", "r²SCAN+rVV10 points that settle a minimum, and its search for lower states, in the DFT code (85 atoms): 125 s on one H100.", "r²SCAN+rVV10 points that settle a saddle, and its search for lower states, in the DFT code, 3 runs (85 atoms): 105 to 142 s each on one H100.", "RPBE relaxation of a bulk metal in the DFT code (1 atoms): 9 s on 8 vCPUs (AMD EPYC).", "RPBE relaxation of a clean slab, 2 runs (84 atoms): 121 to 388 s each on 16 vCPUs (AMD EPYC).", "RPBE single point of a clean slab, with the search for lower states, in the DFT code (84 atoms): 353 s on 16 vCPUs (AMD EPYC).", "RPBE states of a free atom in the DFT code (1 atoms): 7 s on 8 vCPUs (AMD EPYC).", "RPBE points that settle a minimum, and its search for lower states, in the DFT code (85 atoms): 31 s on one H100.", "RPBE points that settle a saddle, and its search for lower states, in the DFT code, 3 runs (85 atoms): 34 to 42 s each on one H100."]}